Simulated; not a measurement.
{"formula": "CaNbO4", "space_group": "P-1", "property": "barrier to an ion's migration", "of": {"ion": "Ca", "charge": 2, "mechanism": "interstitial", "path": "the easiest"}, "method": {"name": "r²SCAN in a supercell, on paths from nudged elastic bands in the learned potential PET-OMat", "program": "The DFT code, with UPET 0.3.1 and ASE 3.30 for the paths", "known_error": "For insulators' own interstitials we have compared only four barriers with measurements, and plain r²SCAN was 0.2 to 0.4 eV too low for F in three fluorites, and 0.06 for Ag in AgBr."}, "notes": ["Within one search, any second potential only recalculates the energies, with no atom moved, and its figures aren't given here.", "The remaining notes are on the crystal's structure and ground state.", "In a wide-gap oxide of Ti, V, Nb, Ta, Mo or W, the gap in r²SCAN is typically 0 to 15% below the measured edge of absorption, by our tests."], "structure": {"cell": {"a": 5.289, "b": 5.408, "c": 6.408, "alpha": 70.84, "beta": 78.31, "gamma": 83.44}, "sites": [["Ca", "2i", 0.2029, 0.4249, 0.235], ["Nb", "2i", 0.2723, 0.0827, 0.8496], ["O", "2i", 0.0158, 0.8058, 0.9269], ["O", "2i", 0.1766, 0.3476, 0.6175], ["O", "2i", 0.4873, 0.0544, 0.3848], ["O", "2i", 0.4966, 0.7532, 0.041]], "relaxed_in": "r²SCAN", "starting_structure": "a calculated one from the Alexandria database"}, "values": {"barrier_eV": null}, "ground_state": {"method": "r²SCAN", "program": "dft", "energy_above_hull_meV_per_atom": 67, "magnetic_order": "none"}, "notes_on_the_results": {"notes": ["No barrier is given, since with the charge of Ca as a simple ion, the supercell of one of the interstitial's forms has no gap left, so either that isn't its charge or the supercell is too small.", "The search ran in the learned potential PET-OMat, in a supercell of 72 atoms that repeats every 9.1 Å, with the crystal's lattice held. The interstitial is made by adding Ca²⁺, against a uniform background charge.", "As the potential relaxes it in this supercell, without DFT, the interstitial can rest in several forms. The lowest turned up only along one of the paths, and is a pair of Ca atoms 3.25 Å apart that share one Ca site (1 atom of O has moved 1.4 Å). Form A, which is 0.50 eV higher, is at (0.78, 0.14, 0.54), with 6 O at 2.23 to 2.59 Å, 2 more O at 2.74 to 3.05 Å, 3 Nb at 3.09 to 3.42 Å and 3 Ca at 3.10 to 3.23 Å. Form B, which is 2.57 eV higher, is at (0.72, 0.29, 0.45), with 6 O at 2.21 to 2.52 Å, 2 more O at 3.09 to 3.15 Å, 3 Nb at 3.16 to 3.44 Å and 3 Ca at 3.01 to 3.31 Å. In r²SCAN, the form that turned up along a path is the lowest, and form A is 0.13 eV higher.", "Energies are counted from the interstitial's lowest form, and the potential's values, in the same supercell, are in brackets. Those values, all of the potential's other figures below and the lengths of the hops come from structures that the potential relaxed and DFT didn't. The interstitial's hop calculated in r²SCAN is one from form A to form A, in which 2 atoms move together, by 3.85 and 2.89 Å, with its saddle at 0.69 eV (1.16).", "DFT's steps broke off before they had settled the saddle at 0.69 eV, so that energy is only the last step's, and is no result. The potential's own energies, on structures that it relaxed and DFT didn't, give 1.16 eV in this supercell. Taken as they stand, DFT's give a path along a at 0.69 eV. That figure comes from a run that broke down, so it is no result."]}, "run_times": {"this_property": ["The learned potential PET-MAD, relaxations and nudged elastic bands for an interstitial's hops, then single points of the smaller cell in PET-OMat (73 atoms, at least 16 paths, minima and saddles relaxed again with 289 atoms): 4.1 h on 16 vCPUs (Intel Xeon).", "The learned potential PET-OMat, relaxations and nudged elastic bands for an interstitial's hops, then single points of the smaller cell in PET-MAD (73 atoms, at least 24 paths, minima and saddles relaxed again with 289 atoms): 4.3 h on 16 vCPUs (Intel Xeon).", "The learned potential PET-OMat, finite-difference Hessian to precondition DFT's steps, 3 runs (73 atoms): 55 to 80 s each on 4 vCPUs (AMD EPYC), summing to 3.5 min.", "r²SCAN single point, 20 runs (73 atoms, 1 k-point, charged cell): 18 to 34 s each on 4 vCPUs (Intel Xeon), summing to 8.8 min.", "Together these used 135 vCPU-hours."]}}